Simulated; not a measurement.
{"formula": "BiCr(PO4)2", "space_group": "P-3m1", "property": "infrared spectrum", "method": {"name": "r²SCAN+U (U = 1 eV on Cr), from the harmonic vibrations at Γ and the Born charges, with those charges from Berry phases, and with the electronic permittivity in HSE06", "program": "dft", "known_error": "In our tests of r²SCAN on 200 measured infrared and Raman lines of 41 crystals, half of the frequencies were within 1.6% and nine in ten within 7%, soft ones worst, but no intensity was compared with a measurement; none of those tests was on a magnet."}, "notes": ["By symmetry, the optical modes are 4A1g + 5Eg, seen in Raman spectra alone; 5A2u + 6Eu, seen in infrared spectra alone; and A1u + A2g, seen in neither.", "Only a few kinds of bond are examined in naming a mode's motion, so it may also stretch others.", "The magnetic order has less symmetry than the atoms, and the modes are averaged over its domains, so any splitting that it causes is left out.", "The lines are at their harmonic, transverse frequencies, and a negative one is imaginary. Stability away from Γ wasn't calculated. Intensities are areas, averaged over directions and for a mole of the formula as it's written. A relative one has the largest as 100, and is null where symmetry forbids the line. Brackets give the direction of the field that is absorbed. Only the main shares of the kinetic energy are given.", "The values leave out spin–orbit coupling.", "The remaining notes are on the crystal's structure and ground state.", "In our tests on oxides, the gap in r²SCAN with a U missed measured ones by 0.5 eV on average, and was about as often too wide as too narrow.", "With spin–orbit coupling a gap in r²SCAN+U is usually too narrow, so it needn't be nearer the real one than the gap without.", "r²SCAN+U can choose the wrong magnetic order, or give one to a crystal that really has none."], "caution": "Some of these results are doubtful; see the notes after them.", "values": {"infrared_active_lines": 11, "strongest_line_cm-1": null, "as_calculated_for_the_unstable_structure": {"strongest_line_cm-1": 1011, "its_intensity_km_per_mol": 6631, "total_intensity_km_per_mol": 12259, "highest_polar_longitudinal_frequency_cm-1": 1170, "lines": [{"frequency_cm-1": -98, "symmetry": "Eu (⊥ c)", "relative_intensity": 9, "raman_active": false, "kinetic_energy": "Bi 43%, O 43%"}, {"frequency_cm-1": -71, "symmetry": "A2g", "relative_intensity": null, "raman_active": false, "kinetic_energy": "O 100%", "motion": "turns PO₄ groups"}, {"frequency_cm-1": 110, "symmetry": "A1u", "relative_intensity": null, "raman_active": false, "kinetic_energy": "O 100%", "motion": "turns PO₄ groups"}, {"frequency_cm-1": 115, "symmetry": "A2u (∥ c)", "relative_intensity": 6, "raman_active": false, "kinetic_energy": "Bi 50%, O 30%, P 19%"}, {"frequency_cm-1": 142, "symmetry": "Eg", "relative_intensity": null, "raman_active": true, "kinetic_energy": "O 95%", "motion": "turns PO₄ groups"}, {"frequency_cm-1": 169, "symmetry": "Eu (⊥ c)", "relative_intensity": 0, "raman_active": false, "kinetic_energy": "O 82%", "motion": "turns PO₄ groups"}, {"frequency_cm-1": 238, "symmetry": "Eg", "relative_intensity": null, "raman_active": true, "kinetic_energy": "O 80%, P 20%", "motion": "shifts PO₄ groups"}, {"frequency_cm-1": 274, "symmetry": "A1g", "relative_intensity": null, "raman_active": true, "kinetic_energy": "O 55%, P 45%", "motion": "shifts PO₄ groups"}, {"frequency_cm-1": 303, "symmetry": "Eu (⊥ c)", "relative_intensity": 27, "raman_active": false, "kinetic_energy": "Cr 57%, O 43%"}, {"frequency_cm-1": 391, "symmetry": "Eu (⊥ c)", "relative_intensity": 0, "raman_active": false, "kinetic_energy": "O 94%", "motion": "bends PO₄ groups"}, {"frequency_cm-1": 416, "symmetry": "A2u (∥ c)", "relative_intensity": 8, "raman_active": false, "kinetic_energy": "Cr 86%", "motion": "stretches Cr–O"}, {"frequency_cm-1": 419, "symmetry": "Eg", "relative_intensity": null, "raman_active": true, "kinetic_energy": "O 100%", "motion": "bends PO₄ groups"}, {"frequency_cm-1": 528, "symmetry": "A2u (∥ c)", "relative_intensity": 7, "raman_active": false, "kinetic_energy": "O 75%, P 24%", "motion": "bends PO₄ groups"}, {"frequency_cm-1": 570, "symmetry": "Eg", "relative_intensity": null, "raman_active": true, "kinetic_energy": "O 59%, P 41%", "motion": "bends PO₄ groups"}, {"frequency_cm-1": 579, "symmetry": "Eu (⊥ c)", "relative_intensity": 6, "raman_active": false, "kinetic_energy": "O 44%, P 44%", "motion": "bends PO₄ groups"}, {"frequency_cm-1": 585, "symmetry": "A1g", "relative_intensity": null, "raman_active": true, "kinetic_energy": "O 87%", "motion": "bends PO₄ groups"}, {"frequency_cm-1": 1011, "symmetry": "Eu (⊥ c)", "relative_intensity": 100, "raman_active": false, "kinetic_energy": "O 66%, P 34%", "motion": "stretches P–O antisymmetrically"}, {"frequency_cm-1": 1037, "symmetry": "A1g", "relative_intensity": null, "raman_active": true, "kinetic_energy": "O 91%", "motion": "stretches P–O"}, {"frequency_cm-1": 1038, "symmetry": "Eg", "relative_intensity": null, "raman_active": true, "kinetic_energy": "O 67%, P 33%", "motion": "stretches P–O antisymmetrically"}, {"frequency_cm-1": 1042, "symmetry": "A2u (∥ c)", "relative_intensity": 1, "raman_active": false, "kinetic_energy": "O 98%", "motion": "stretches P–O symmetrically"}, {"frequency_cm-1": 1072, "symmetry": "A2u (∥ c)", "relative_intensity": 19, "raman_active": false, "kinetic_energy": "O 61%, P 39%", "motion": "stretches P–O antisymmetrically"}, {"frequency_cm-1": 1126, "symmetry": "A1g", "relative_intensity": null, "raman_active": true, "kinetic_energy": "O 67%, P 33%", "motion": "stretches P–O antisymmetrically"}]}}, "structure": {"cell": {"a": 5.089, "c": 6.587}, "sites": [["Bi", "1a", 0, 0, 0], ["Cr", "1b", 0, 0, 0.5], ["P", "2d", "1/3", "2/3", 0.2313], ["O", "2d", "1/3", "2/3", 0.0004], ["O", "6i", 0.1679, 0.8321, 0.3053]], "relaxed_in": "r²SCAN+U (U = 1 eV on Cr)", "starting_structure": "a calculated one from the Alexandria database"}, "ground_state": {"method": "r²SCAN+U", "program": "dft", "energy_above_hull_meV_per_atom": 67, "magnetic_order": "antiferromagnetic"}, "notes_on_the_results": {"notes": ["Those differ slightly, which adds to the error of any difference between the runs, and can by itself fail a check.", "The field's k-mesh was a little too coarse. So HSE06's response is corrected by half of the change that PBEsol+U shows from that mesh to a converged one, since HSE06's electronic permittivity changed by about that share in our tests. Uncorrected, the mean electronic permittivity is 3.64. In our tests HSE06's electronic permittivity was 5% below the measured one in MnO, and 7 to 25% below PBEsol+U's in four oxides.", "No line or strength counts as a value, since the structure is unstable.", "The Born charges, as means over directions and each element's atoms, are 5.02 for Bi, 3.74 for Cr, 4.00 for P and −2.10 for O. A line's dipole needn't follow from the mean Born charges, since their principal values run from 3.27 to 4.68 for Cr, from 2.51 to 4.75 for P and from −3.68 to −0.96 for O.", "An imaginary frequency means that in r²SCAN+U the crystal would distort along that vibration. Moving the atoms along the vibration at 98i cm⁻¹ would lower the space group to Cm or C2, or further, depending on how its components are combined."]}, "run_times": {"this_property": ["r²SCAN+U finite-difference Γ-point phonons with their ground state (24 atoms, 36 k-points, spin-polarised): 5.0 min on 16 vCPUs (Intel Xeon).", "r²SCAN+U single point with Berry-phase polarisation, 23 runs (24 atoms, 5×5×5 k-mesh, spin-polarised): 14 to 85 s each on 16 vCPUs, summing to 17 min.", "HSE06 single point (24 atoms, 12 k-points, spin-polarised): 13 s on 16 vCPUs (AMD EPYC).", "HSE06 DFPT permittivity and Born charges with their ground state (24 atoms, 12 k-points, spin-polarised): 9.6 min on 32 vCPUs (Intel Xeon).", "PBEsol+U single point (24 atoms, 36 k-points, spin-polarised): 14 s on 4 vCPUs (AMD EPYC).", "PBEsol+U single point (24 atoms, 135 k-points, spin-polarised): 15 s on 16 vCPUs (Intel Xeon).", "PBEsol+U single point with band energies, 3 runs (24 atoms, 135 k-points, spin-polarised): from 17 s (bands at 34 k-points) to 34 s (bands at 84 k-points) on 16 vCPUs (Intel Xeon), summing to 82 s.", "PBEsol+U DFPT permittivity and Born charges with their ground state (24 atoms, 12 k-points, spin-polarised): 81 s on 16 vCPUs (Intel Xeon).", "PBEsol+U DFPT permittivity and Born charges with their ground state (24 atoms, 48 k-points, further k-points of its own for the field's response, spin-polarised): 41 s on 16 vCPUs (Intel Xeon).", "Together these used 12 vCPU-hours."]}}